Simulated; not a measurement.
{"formula": "BiNiTeO6", "space_group": "P-31c", "property": "relaxed structure and formation energy", "method": {"name": "r²SCAN+U (U = 2.4 eV on Ni)", "program": "dft", "known_error": "On oxides and halides with a U in our tests, it missed measured formation enthalpies by 0.03 eV per atom and volumes by 1% on average. Its competing phases and elements may have used any of our builds. Put on one zero, their energies agreed within 0.13 meV per atom in nine of ten, but about one magnetic run in fifty ended in another state."}, "notes": ["The values with spin–orbit coupling rest on a further run, with no atom moved and the spins started along c. All the others leave it out. In our tests on four compounds of Pb, formation energies lay 0.12 eV per atom below measured enthalpies on average without the coupling, and 0.03 below with it.", "The hull is built from a list of measured and predicted phases of these elements, in the same method. Most of those were relaxed by a learned potential and then loosely by DFT, which in a few left the potential's cell as it was.", "The energies of the metals with a U, and of O₂, F₂ and Cl₂, each have a shift that is fitted to measured formation enthalpies.", "Our list of phases has no other structure of this formula, so none was compared.", "r²SCAN+U can choose the wrong magnetic order, or give one to a crystal that really has none."], "caution": "Some of these results are doubtful; see the notes after them.", "values": {"formation_energy_eV_per_atom": -1.227, "energy_above_hull_meV_per_atom": 8, "band_gap_eV": 0.0, "states_at_fermi_level_per_eV_per_atom": 0.22, "unenhanced_sommerfeld_coefficient_mJ_per_K2_per_mol_of_atoms": 0.51, "density_g_per_cm3": 7.24, "volume_Å3_per_atom": 12.52, "magnetic_order": "ferromagnetic", "kind_of_order_is_decided_in_this_method": true, "net_moment_μB_per_formula_unit": 1.0, "formation_energy_with_spin_orbit_eV_per_atom": -1.159, "band_gap_with_spin_orbit_eV": 0.0, "states_at_fermi_level_with_spin_orbit_per_eV_per_atom": 0.21, "dimensions_of_bonding": 3, "is_polar": false, "nearest_neighbours_Å": {"Te–O": 1.93, "Ni–O": 1.98, "Bi–O": 2.34}, "neighbours": {"Bi": "6 O at 2.34 Å [BiO₆ octahedron]", "Ni": "6 O at 1.98 Å [NiO₆ octahedron, angles 80 to 94°]", "Te": "6 O at 1.93 Å [TeO₆ octahedron, angles 83 to 94°]", "O": "1 Te at 1.93 Å, 1 Ni at 1.98 Å (Te–O–Ni 99°) and 1 Bi at 2.34 Å"}, "shortest_distances_of_other_pairs_Å": {"Bi–Ni": 3.86}, "lowest_mixture_of_other_formulas": [{"formula": "Bi2TeO6", "space_group": "P2_1/c", "share_of_atoms": 0.5, "formation_energy_eV_per_atom": -1.362, "structure_is_from": "our own calculations"}, {"formula": "Ni3TeO6", "space_group": "R3", "share_of_atoms": 0.278, "formation_energy_eV_per_atom": -1.263, "structure_is_from": "the Materials Project"}, {"formula": "NiTeO4", "space_group": "P2_1/c", "share_of_atoms": 0.167, "formation_energy_eV_per_atom": -1.219, "structure_is_from": "the Materials Project"}, {"formula": "O2", "share_of_atoms": 0.056}], "energy_above_that_mixture_meV_per_atom": 8}, "structure": {"cell": {"a": 5.146, "c": 9.828}, "sites": [["Bi", "2b", 0, 0, 0], ["Ni", "2c", "1/3", "2/3", 0.25], ["Te", "2d", "2/3", "1/3", 0.25], ["O", "12i", 0.0077, 0.3698, 0.6408]], "relaxed_in": "r²SCAN+U (U = 2.4 eV on Ni)", "before_relaxation": {"source": "a calculated one from the Alexandria database", "space_group": "P-31c", "cell": {"a": 5.236, "c": 9.752}, "sites": [["Bi", "2b", 0, 0, 0], ["Ni", "2c", "1/3", "2/3", 0.25], ["Te", "2d", "2/3", "1/3", 0.25], ["O", "12i", 0.0105, 0.369, 0.6386]]}}, "notes_on_the_results": {"notes": ["A learned potential took the relaxation's first steps, and DFT finished it. Its relaxation looked for no distortion of lower symmetry, except any that an order of spins or orbitals brings. A separate calculation of its harmonic phonons, in the same method, gave an imaginary mode. That may mean that the crystal would distort at 0 K, but in a metal or a magnet it can also be only an error of that calculation. These values are for the structure as given.", "The states at the Fermi level are averaged over about 0.1 eV. Its bands overlap so little that this average may be what gives it most of them, so they and the Sommerfeld coefficient are only rough.", "Through its 6 O, Bi shares corners with 6 Ni and 6 Te. Through its 6 O, Ni shares edges with 3 Te, and corners with 6 Bi. Through its 6 O, Te shares edges with 3 Ni, and corners with 6 Bi.", "The formation energy is relative to rhombohedral Bi, Ni's fitted energy, trigonal Te and O₂'s fitted energy.", "The relaxed crystal is itself among the listed phases, one from Alexandria.", "Occupations of the d shells' natural orbitals, out of 1 for each spin, with U = 2.4 eV on Ni: Ni, majority 1.00, 0.99 × 2, 0.90 × 2 and minority 1.00 × 2, 0.99, 0.21 × 2.", "The electrons with a U may settle in several states, and this is the lowest that a search found in this cell.", "It has no gap, as the valence and conduction bands overlap, by at least 0.20 eV.", "With spin–orbit coupling it has no gap, as the valence and conduction bands, of both spins together, overlap by at least 0.19 eV. Without it there is none, as they overlap by at least 0.20 eV. The two overlaps come from different k-points, so a change in them needn't all be the coupling's.", "The crystal comes out as a metal with its U, which suits insulators: a U favours moments, and an order of charges or orbitals that would open a gap can be missed."]}, "run_times": {"relaxation_and_ground_state": ["The learned potential PET-OMat, first guess at the structure, which DFT may not use (18 atoms): 10 s on 4 vCPUs (AMD EPYC).", "r²SCAN+U single point, 7 runs (18 atoms): from 11 s (32 k-points, spin-polarised, light settings) to 36 s (150 k-points, spin-polarised, light settings) on 4 vCPUs (AMD EPYC), summing to 2.1 min.", "r²SCAN+U single point, 8 runs (spin-polarised): from 11 s (36 atoms, 75 k-points, light settings) to 35 s (36 atoms, 300 k-points) on 16 vCPUs (AMD EPYC), summing to 3.4 min.", "r²SCAN+U search for the lowest filling of the orbitals, 2 runs (18 atoms, 12 k-points, spin-polarised, light settings): 10 to 12 s each on 4 vCPUs (AMD EPYC).", "r²SCAN+U relaxation (18 atoms, 196 k-points, spin-polarised, 7 steps): 27 s on 16 vCPUs (AMD EPYC).", "r²SCAN+U single point with band energies, 4 runs (18 atoms, 600 k-points, spin-polarised): from 22 s (bands at 15 k-points) to 52 s (bands at 441 k-points) on 16 vCPUs (AMD EPYC), summing to 2.4 min.", "r²SCAN+U single point with density of states (18 atoms, 108 k-points, 864-point k-mesh for the density of states, spin-polarised): 24 s on 16 vCPUs (AMD EPYC).", "r²SCAN+U+SOC single point with density of states (18 atoms, 108 k-points, 864-point k-mesh for the density of states): 3.3 min on 16 vCPUs (AMD EPYC).", "r²SCAN+U+SOC single point with band energies (18 atoms, 108 k-points, bands at 16 k-points): 2.0 min on 16 vCPUs (AMD EPYC).", "Together these used 3.3 vCPU-hours."]}}